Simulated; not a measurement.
{"formula": "Cs3Cu2Br5", "space_group": "Pnma", "property": "band gap", "method": {"name": "HSE06, without phonons or spin–orbit coupling, but for the values that name the coupling", "program": "dft", "known_error": "In our tests on 80 compounds of Cu or Ag, HSE06 missed the measured gap by 0.35 eV on average, and was usually too narrow."}, "structure": {"cell": {"a": 9.516, "b": 10.893, "c": 13.347}, "sites": [["Cs", "4c", 0.0941, 0.25, 0.0505], ["Cs", "8d", 0.0464, 0.5111, 0.321], ["Cu", "4c", 0.207, 0.25, 0.4508], ["Cu", "4c", 0.2548, 0.25, 0.6316], ["Br", "4c", 0.1671, 0.25, 0.7948], ["Br", "4c", 0.2972, 0.25, 0.285], ["Br", "4c", 0.4628, 0.25, 0.0113], ["Br", "8d", 0.1926, 0.561, 0.0503]], "relaxed_in": "r²SCAN+rVV10", "starting_structure": "a measured one from the Crystallography Open Database"}, "values": {"band_gap_eV": 3.89, "gap_type": "direct", "valence_top_at": "Γ", "conduction_bottom_at": "Γ", "least_direct_gap_eV": 3.89, "band_gap_with_spin_orbit_eV": 3.87}, "ground_state": {"method": "r²SCAN+rVV10", "program": "dft", "energy_above_hull_meV_per_atom": 0, "band_gap_eV": 2.68, "magnetic_order": "none"}, "notes_on_the_results": {"notes": ["The gap with spin–orbit coupling is HSE06's, less the 0.02 eV that the coupling takes from the gap in r²SCAN on this structure."]}, "run_times": {"this_property": ["HSE06 single point with band energies (40 atoms, 4 k-points, bands at 7 k-points): 72 s on 32 vCPUs (AMD EPYC).", "r²SCAN single point (40 atoms, 8 k-points): 29 s on 4 vCPUs (AMD EPYC).", "r²SCAN single point (40 atoms, 36 k-points): 21 s on 16 vCPUs (AMD EPYC).", "r²SCAN single point with band energies, 2 runs (40 atoms, 8 k-points): 25 s (bands at 20 k-points) and 62 s (bands at 53 k-points) on 16 vCPUs (AMD EPYC).", "r²SCAN+SOC single point with band energies (40 atoms, 8 k-points, with a search for the band edges over many further k-points): 68 s on 16 vCPUs (AMD EPYC).", "Together these used 87 vCPU-minutes.", "Of these, the runs added for a study of the band edges with spin–orbit coupling (methods run: r²SCAN, r²SCAN+SOC) used 49 vCPU-minutes.", "A calculation may also rest on runs that weren't added for it."]}}